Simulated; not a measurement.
{"formula": "BaYAuS3", "space_group": "Cmcm", "property": "Mössbauer parameters", "of": {"nucleus": "197Au"}, "method": {"name": "r²SCAN", "program": "dft", "known_error": "Those of linear gold(I) were 11 to 38% too small, and those of square-planar gold(III) up to 1.9 mm/s off, most of all where the measured one is near zero."}, "notes": ["Spin–orbit coupling is left out, which can move the gradients at and beside Au. In our tests it moved some heavy elements' by next to nothing, and Bi's in Bi₂Se₃ by over half.", "The remaining notes are on the crystal's structure and ground state.", "The gap in r²SCAN is typically 20 to 30% too narrow, by our tests."], "values": {"sites": {"Au": {"isomer_shift_mm_per_s": null, "quadrupole_splitting_mm_per_s": -1.62, "Vzz_1e21_V_per_m2": -14.0, "asymmetry": 0.76, "Vzz_axis": "along c"}}}, "structure": {"cell": {"a": 4.102, "b": 13.726, "c": 10.343}, "sites": [["Ba", "4c", 0, 0.2541, 0.25], ["Y", "4a", 0, 0, 0], ["Au", "4c", 0, 0.5402, 0.25], ["S", "4c", 0, 0.9249, 0.25], ["S", "8f", 0, 0.3651, 0.5483]], "relaxed_in": "r²SCAN", "starting_structure": "a calculated one from the Open Quantum Materials Database"}, "ground_state": {"method": "r²SCAN", "program": "dft", "energy_above_hull_meV_per_atom": 72, "magnetic_order": "none"}, "notes_on_the_results": {"notes": ["The parameters are for atoms at rest. Velocities are for the γ ray of 77.3 keV. The splitting has the sign of eQVzz, for the ground level's tabulated quadrupole moment Q of +547 mb (Stone, IAEA, INDC(NDS)-0833, 2021).", "At Au the isomer shift comes out as −1.20 mm/s.", "By Löwdin's projections in the DFT code, Au's d orbitals hold 9.69 electrons, and dxy + dx²−y² − (dxz + dyz)/2 − dz² is +0.03, with z along the axis of Vzz. These counts move charge from anions to cations, so they compare only between sites with like neighbours, and to about 0.03 electron. A positive imbalance makes Vzz more positive, but uneven p orbitals, which aren't counted, often outweigh it.", "The isomer shift is against a source in Pt, from the density at the nucleus by a straight line that is fitted to the measured shifts of 12 sites. It misses those by nearly a fifth of their range, so the shift isn't given as a value."]}, "run_times": {"this_property": ["r²SCAN single point with electric field gradients (12 atoms, 144 k-points): 19 s on 4 vCPUs (Intel Xeon).", "r²SCAN single point (12 atoms, 144 k-points): 23 s on 4 vCPUs (AMD EPYC).", "Together these used 2.8 vCPU-minutes."]}}